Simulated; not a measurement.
{"film": "amorphous InGaZnO₄ (cooled at 270 K/ps)", "defect": "one added H", "method": "Plane-wave PAW DFT in VASP 6.6.1, with the potentials In_d, Ga_d_GW, Zn, O and H, at 450 eV, in a periodic amorphous cell of about 72 metal atoms, made self-consistent at the one k-point (¼, ¼, ¼). Each run begins with a rough one in PBEsol, which in a charged cell gives a BRMIX warning, as it starts from neutral atoms. Every run is a single point at a structure that r²SCAN relaxed in our DFT code, in a cell that a learned potential had quenched. A defect's structure is a minimum from a search about one site. It needn't be the lowest there, nor its charge the stable one. The cell has one defect for about 100 O, and a uniform background cancels any charge. Its O are matched to the perfect film's by the least movement, which also names any vacant site, and a distance from the defect is from the nearest of that site and its H. r²SCAN and LAK are meta-GGAs, and HSE06 is a screened hybrid. A shift is a core electron's binding energy, as XPS sees it, less its element's mean in the perfect cell. An initial-state shift has no hole, and is that of the depth of r²SCAN's 1s level, for the metals too. A shift with the hole comes from the cost in total energy of taking an electron from one atom's O 1s, In 3d, Ga 2p or Zn 2p shell and out of the cell, while the valence electrons relax, without spin, and the atoms and the other core electrons are held. That cost less the 1s level's depth is set against its mean over eight O, or two atoms of that metal, drawn at random from the perfect cell, and the difference is added to the initial-state shift. A defect's cell is aligned with the perfect one on the levels of the half of the atoms that lie furthest from the defect. The atoms described are any hydroxyl's O, the nearest metal to any H on metal and, where electrons are trapped, the nearby metal or pair of metals whose spheres gain most s electrons in r²SCAN. Beside an H, those must also match the metals that hold the electrons in our DFT code. If that leaves no O or no metal, the most changed one is added, which is that within 4 Å whose 1s level the defect moves most, up or down. In, Ga and Zn count as bonded to O within 2.65, 2.35 and 2.5 Å, and to H within 2.45, 2.2 and 2.25, and H to O within 1.3.", "film's_making": "The film is modelled by 8 cubic, periodic and stoichiometric cells of 168 atoms, with no surface and no hydrogen of their own. A learned potential cooled each from a melt, at 270 K/ps from 1,900 to 700 K, at no pressure. r²SCAN relaxed the cells to zero pressure, though a cube keeps a shear stress of about 1 GPa, and aged them: it put a vacancy (neutral, and +2) or a proton at each O, or a hydride beside each metal atom, relaxed, undid that and relaxed again, and kept any form that was over 0.04 eV lower with no O–O or metal–metal bond. A wider search can still find lower ones. A sputtered or ALD film isn't made so, and its structure may differ.", "known_errors": "An initial-state shift can have the wrong sign beside a defect: in our first 450 or so defects, r²SCAN's hole added 0.4 to 1.0 eV at a hydroxyl, and took 0.3 to 1.0 eV from a metal with trapped electrons, 0.2 ± 0.1 from a hydride's metal and 0.1 ± 0.2 from an O beside a vacancy. Beside a charged defect that was alone, with no free carriers, the shifts would be roughly 0.2 eV higher for each positive charge and lower for each negative one, which can be 100% of them, and that isn't added. The few drawn atoms leave the zero of the shifts with a hole unsure by about 0.04 eV, or 8% of a shift of 0.5 eV. In five defects' cells, a cutoff of 600 eV or four k-points moved r²SCAN's shifts by at most 0.01 eV, or 2% of their mean size. Between gases, such shifts were within about 5% of those of PySCF with all electrons, though each metal had only two or three gases. No larger cell was tried, and no second code has repeated a film.", "lab_check": "Against hydroxyls' measured O 1s shifts in eight crystalline hydroxides and oxyhydroxides, r²SCAN's were 14% (0.16 eV) off on average, mostly too small, which passes our bar of 25%. LAK's and HSE06's were 12% off. In amorphous InGaZnO₄, ZnGa₂O₄ and ZnAl₂O₄, seven separations of O 1s from a metal's line, less the same in that metal's own oxide, were 92% (0.23 eV) off in r²SCAN, which misses that bar, though the sources themselves scatter by 0.1 to 0.3 eV. The shifts of metal–metal bonds in GaSe and InSe had the right sign and were 33% too small, but are too few for a test. No shift at a vacancy or a hydride was checked.", "series": "XPS shifts: added H atoms in amorphous InGaZnO₄ (cooled at 270 K/ps)", "cell": {"name": "cell 7, site 154, from a later search", "atoms_with_no_defect": "In24 Ga24 Zn24 O96", "side_Å": 12.9, "film's_density_g/cm³": 5.75}, "charge": "+1", "hydrogen_is": "a hydroxyl", "atoms_within_4_Å_of_the_defect_or_described_below,_by_their_numbers_in_this_cell,_xyz_in_Å": "H 168: 0.00 0.00 0.00; O 140: -0.78 -0.55 0.21; O 120: 0.87 1.51 -1.09; Zn 49: 1.28 -0.04 -2.24; In 12: -2.26 -0.14 -1.29; In 20: -0.94 0.03 2.55; O 159: 1.12 0.20 2.51; Zn 50: -0.44 -2.64 1.12; O 106: -0.56 -0.58 -2.80; O 95: -1.43 1.89 1.82; O 119: 2.47 -1.18 -1.25; Ga 26: -0.41 2.65 -1.77; O 154: 1.51 -2.63 1.57; Ga 31: 2.48 2.28 -0.56; O 89: -2.00 1.79 -2.11; O 85: -1.91 -1.78 2.29; O 78: -0.90 -3.43 -0.59; O 157: -3.73 0.30 0.11; Ga 27: 1.74 -1.46 3.01; In 22: -0.89 -2.71 -2.53; O 138: 2.06 3.12 1.02; Zn 56: -3.29 1.79 1.36", "about_this_form": ["The film doesn't go back once this defect is undone, so its changes include a lasting rearrangement."], "atoms": [{"line": "O 1s of atom 140", "is": "a hydroxyl's O", "neighbours_(and_how_many_O_each_metal_has)": "In at 2.15 Å (5 O), Zn at 2.30 Å (5 O), In at 2.42 Å (5 O); H at 0.974 Å", "from_the_defect_Å": 0.97, "in_the_perfect_film": "Zn at 1.91 Å (4 O), In at 2.10 Å (5 O), Zn at 2.14 Å (5 O), In at 2.31 Å (5 O)", "moved_from_there_Å": 0.2, "initial-state_shift_in_r²SCAN_eV": 0.56, "of_which_the_change_from_the_perfect_film_eV": 0.75, "shift_with_the_hole_eV": {"r²SCAN": 1.17, "LAK": 1.31, "HSE06": 1.19}}, {"line": "In 3d of atom 22", "is": "the most changed metal within 4 Å", "neighbours": "O at 2.07, 2.13, 2.15, 2.17 and 2.17 Å; nearest metal Ga at 3.08 Å", "from_the_defect_Å": 3.81, "in_the_perfect_film": "O at 2.07, 2.11, 2.11, 2.14 and 2.21 Å; nearest metal Ga at 3.08 Å", "moved_from_there_Å": 0.06, "initial-state_shift_in_r²SCAN_eV": 0.33, "of_which_the_change_from_the_perfect_film_eV": 0.26, "shift_with_the_hole_eV": {"r²SCAN": 0.36, "LAK": 0.36, "HSE06": 0.36}}], "other_atoms_within_4_Å": {"columns": "the atom (and its neighbours), its distance from the defect in Å, its initial-state shift in r²SCAN, and the change in that from the perfect film, in eV", "rows": ["O 120 (Ga2Zn) 2.05 0.58 0.32", "Zn 49 (4 O) 2.58 0.20 0.13", "In 12 (5 O) 2.60 0.55 0.05", "In 20 (5 O) 2.72 0.09 -0.18", "O 159 (In2Ga, was In2GaZn) 2.75 -0.15 -0.59", "Zn 50 (5 O) 2.90 -0.03 0.10", "O 106 (In2GaZn, was In2Ga) 2.91 0.77 0.52", "O 95 (InGaZn) 2.98 -0.09 -0.06", "O 119 (InGaZn2) 3.01 -0.11 0.03", "Ga 26 (4 O) 3.21 0.29 0.06", "O 154 (InGaZn) 3.41 -0.11 0.17", "Ga 31 (4 O) 3.41 0.17 0.08", "O 89 (In2Ga) 3.42 0.62 0.14", "O 85 (In2Zn2) 3.48 0.28 0.20", "O 78 (InGaZn) 3.60 0.19 0.14", "O 157 (InGaZn) 3.74 0.29 0.02", "Ga 27 (4 O) 3.77 -0.40 -0.21", "O 138 (In2Ga, was In2GaZn) 3.87 0.58 -0.06", "Zn 56 (4 O) 3.98 0.00 -0.03"]}, "initial-state_shifts_in_r²SCAN_of_the_cell's_95_O_other_than_a_hydroxyl's": {"mean_change_from_the_perfect_film_of_the_11_within_4_Å_eV": 0.08, "greatest_eV": {"here": 0.78, "at_the_same_sites_in_the_perfect_film": 0.7}, "number_over_+0.8_eV": {"here": 0, "at_the_same_sites_in_the_perfect_film": 0}}, "rough_addition_to_the_shifts_beside_the_defect_if_it_were_alone,_with_no_background_or_free_carriers,_as_a_point_charge_in_the_film's_calculated_static_permittivity_eV": 0.21, "mean_seconds_for_one_hole_on_16_vCPUs,_with_the_last_two_starting_from_r²SCAN's_orbitals": {"the start in PBEsol": 299, "r²SCAN": 536, "LAK": 616, "HSE06": 3276}, "run_times": ["r²SCAN ground state, with core levels and field gradients, in VASP, 2 runs (168 to 169 atoms): 665 to 680 s each on 16 vCPUs (AMD EPYC).", "single points with a core hole in r²SCAN, then LAK, then HSE06, in VASP, 2 runs (169 atoms): 3,828 to 5,629 s each on 16 vCPUs (AMD EPYC).", "LAK ground state, with core levels and field gradients, in VASP (169 atoms): 557 s on 16 vCPUs (AMD EPYC).", "HSE06 ground state, with core levels and field gradients, in VASP (169 atoms): 4,652 s on 16 vCPUs (Intel Xeon)."]}